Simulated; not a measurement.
{"formula": "KGdTe4", "space_group": "P4/nbm", "property": "magnetocrystalline anisotropy and orbital moments", "method": {"name": "r²SCAN with spin–orbit coupling, in the projected form, by second variation, and then self-consistently", "program": "dft", "known_error": "On insulators of Gd and Eu in our tests, the results that passed our checks missed the measured anisotropy by up to 0.4 meV for each such atom. r²SCAN has no unique form for spins that can tilt. On 60 random magnets with small cells, in the DFT code but with older PAW data and coarser k-meshes, the spin–orbit part in its multicollinear form, which we trust less, differed from the projected form's by a median of 21%, and had the other sign for 6."}, "notes": ["In the calculated order, spins are opposed in half of the Gd–Gd pairs at 4.84 Å and in all at 6.85 Å. The real crystal's pattern can be another.", "A half-filled f shell has next to no orbital moment, so its own anisotropy is small. In our tests on gadolinium and on compounds of it and of europium, the results that passed our checks missed the measured anisotropy by up to 0.4 meV for each such atom in insulators, in r²SCAN, and by up to 1.8 in metals, in PBEsol.", "The anisotropy is for 0 K, and includes the dipolar energy. We haven't tested the orbital moments against measurements.", "The remaining notes are on the crystal's structure and ground state.", "r²SCAN+rVV10 can choose the wrong magnetic order, or give one to a crystal that really has none."], "caution": "The crystal's structure or ground state is in some doubt; see the notes after the results.", "structure": {"origin_choice": 2, "cell": {"a": 6.85, "c": 8.642}, "sites": [["K", "2a", 0.25, 0.25, 0], ["Gd", "2b", 0.25, 0.25, 0.5], ["Te", "8m", 0.1056, 0.8944, 0.7147]], "relaxed_in": "r²SCAN+rVV10", "starting_structure": "a measured one from the Crystallography Open Database"}, "values": {"anisotropy_constant_MJ_per_m3": 0.19, "anisotropy_energy_meV_per_magnetic_atom": 0.24, "easy_axis": "[110]", "hard_axis": "c", "direction_is_clear_of_the_known_error": false, "orbital_moments_μB": {"spins along [110]": {"Gd": 0.022, "Te": 0.001}, "spins along [1 −1 0]": {"Gd": 0.024, "Te": 0.004}}}, "ground_state": {"method": "r²SCAN+rVV10", "program": "dft", "energy_above_hull_meV_per_atom": 0, "magnetic_order": "antiferromagnetic"}, "notes_on_the_results": {"notes": ["Spin–orbit coupling is added to the collinear state by second variation, and then self-consistently. In r²SCAN the spin moments within atomic spheres are Gd ±7.06 μB. Without spin–orbit coupling, and on a rough k-mesh, the gap is about 0.5 eV. With the coupling, the narrowest in the self-consistent runs is 0.45 eV.", "The easiest direction comes out as [110]. Spins along [1 −1 0] cost 0.245 meV per magnetic atom more, and along c, the hardest, 0.926. The barrier between the first two is K = 0.194 MJ/m³, to within about 0.019 from the k-points and their smearing. K is less than semilocal functionals can miss by for half-filled f shells, so which direction is easier isn't settled. The order has less symmetry than the crystal, and these directions are for one of its domains.", "In meV per magnetic atom, the energy along [1 −1 0] less that along [110] is made of +0.118 from spin–orbit coupling in second variation, −0.002 from making it self-consistent and +0.129 from the dipolar fields between the atoms (without a sample's shape). Half the change in each element's spin–orbit energy is K +0.000, Gd +0.043, Te +0.083. That splits what two elements cause together equally between them, and would add up to the first part if second order were exact.", "Orbital moments are means over a site's atoms, projected on orthogonalised (Löwdin) atomic orbitals, in second variation, and positive where parallel to the atom's spin.", "The dipolar part is summed over the spin density of the run without spin–orbit coupling. It leaves out each atom's field on itself, taking an atom to be all the points that lie nearest to it. With touching spheres as the atoms, it would be +0.128 meV per magnetic atom, in place of +0.129.", "In its projected form, r²SCAN sees the spin density only along the direction that is being tested, so a tilt of the spins away from that direction has no exchange field.", "The finest k-mesh has 216 points, with a smearing of 0.05 eV. The directions are compared by their free energies at that smearing. The PAW data and the cutoff, of 429 eV, are the defaults of the DFT code.", "The remaining notes are on the crystal's structure and ground state.", "In r²SCAN+rVV10, a gap as narrow as this crystal's is often half the real one, or less."]}, "run_times": {"this_property": ["r²SCAN single point (24 atoms, 3×3×3 k-mesh, spin-polarised): 15 s on 16 vCPUs (Intel Xeon).", "NumPy and SciPy, dipolar sum over the spin density: 11 s on 16 vCPUs (Intel Xeon).", "r²SCAN single point with force-theorem magnetic anisotropy, continued from the converged state (24 atoms, 3×3×3 k-mesh, 6×6×6 k-mesh for the non-self-consistent bands, spin-polarised): 3.1 min on 16 vCPUs (Intel Xeon).", "r²SCAN+SOC single point, 3 runs (24 atoms, 6×6×6 k-mesh, non-collinear): 5.8 to 6.0 min each on 16 vCPUs (Intel Xeon), summing to 18 min.", "Together these used 5.7 vCPU-hours."]}}